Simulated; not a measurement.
{"formula": "BP", "space_group": "F-43m", "property": "relaxed structure and ground state", "method": {"name": "RPBE", "program": "dft", "in_general": "The crystal is relaxed with density functional theory in a plane-wave PAW code, using RPBE, a GGA functional, with spin. DFT starts from a learned potential's guess (PET-MAD or PET-OMat) where that lies near the starting structure, and from the starting structure too where the guess goes far. A few collinear magnetic orders are tried wherever a moment survives, and the relaxation keeps the starting symmetry unless such an order lowers it. All this is at 0 K, for perfectly ordered crystals, without zero-point energy, spin–orbit coupling, a Hubbard U or long-range dispersion forces."}, "structure": {"cell": {"a": 4.575}, "sites": [["B", "4a", 0, 0, 0], ["P", "4c", 0.25, 0.25, 0.25]], "relaxed_in": "RPBE", "starting_structure": "a measured one from the Crystallography Open Database", "before_relaxation": {"space_group": "F-43m", "cell": {"a": 4.55}, "sites": [["B", "4a", 0, 0, 0], ["P", "4c", 0.25, 0.25, 0.25]]}}, "values": {"volume_Å3_per_atom": 11.97, "density_g_per_cm3": 2.9, "formation_energy_eV_per_atom": -0.399, "band_gap_eV": 1.3, "least_direct_gap_eV": 3.37, "magnetic_order": "none"}, "measured": ["Measured at an unlisted temperature: a = 4.538 Å (Wyckoff, Crystal Structures, volume 1, 1963; COD 9008835). The relaxed volume is 2.5% larger.", "The calculation began from the structure of COD 1541726 (Nature (London) 179, 1075, 1957)."], "notes_on_the_results": {"notes": ["Relaxed BP: space group F-43m, 2 atoms in the primitive cell, 11.97 Å³ per atom, 2.90 g/cm³", "Neighbours: B has 4 P at 1.98 Å. P has 4 B at 1.98 Å.", "Formation energy: −0.399 eV per atom, from α-rhombohedral B (space group R-3m) and black P (space group Cmce; measured enthalpies start from red P or else from white P, which lies higher).", "Magnetism: no moments survive from a start with parallel spins.", "Band gap (RPBE): 1.30 eV, indirect, from Γ to a point near k = (0.82, 0, 0). The least direct gap is 3.37 eV, at Γ. Here k is in the reciprocal axes of the conventional cell."]}, "run_times": {"this_calculation": ["RPBE single point, 2 runs (2 atoms): 1 s (7×7×7 k-mesh, spin-polarised) and 1 s (12×12×12 k-mesh) on 4 vCPUs (Intel Xeon).", "RPBE relaxation (2 atoms, 7×7×7 k-mesh, 5 steps): 2 s on 4 vCPUs (Intel Xeon).", "RPBE single point with band energies, 3 runs (2 atoms, 7×7×7 k-mesh): from 1 s (bands at 97 k-points) to 1 s (bands at 6 k-points) on 4 vCPUs (Intel Xeon), summing to 3 s.", "Together these used 28 vCPU-seconds."]}}